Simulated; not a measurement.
{"series": "Ru(EtCp)(dmpd)* → Ru(EtCp)* + dmpd* (dmpd is 2,4-dimethylpentadienyl, C7H11) (EtCp is ethylcyclopentadienyl, C7H9), on the clean faces of conductors", "what_changes": "the face", "about": "These values are gathered from the members' own records, and the series may have further members that aren't given here. A pair of members is compared in the methods that have both. The methods disagree on it if two put it in opposite orders, each by more than any stated margin, and it's otherwise too close to tell if one is within that margin. Signs are counted likewise. A percentage is null where the mean size is within the margin. Agreement between methods doesn't show that they're right.", "quantities": [{"quantity": "the reaction's energy, in eV", "methods_and_checks": ["Plane-wave PAW DFT. rev-vdW-DF2 made the structures and vibrations, from starts that learned potentials proposed, and r²SCAN+rVV10, optB88-vdW and RPBE are single points on those structures. optB88-vdW is close kin to rev-vdW-DF2, so their agreement shows little, and RPBE has no dispersion, so it binds large fragments too weakly. A star marks what is adsorbed. Each fragment is alone in its cell on a clean face, where a film that grows is crowded and rough. Energies are electronic, with no zero-point energy unless they say so. Against 9 binding energies of H, O and small molecules on Ru, Rh and Ir, derived from measurements, the mean absolute error was 0.33 eV (29% of the mean size) in rev-vdW-DF2, 0.49 (43%) in r²SCAN+rVV10, 0.33 (29%) in optB88-vdW and 0.29 (25%) in RPBE. In rev-vdW-DF2, all of them were too strong. RPBE's error is mostly that of NH₃ and two alkanes, which it binds too weakly or not at all. In rev-vdW-DF2, 7 differences between them of over 0.2 eV (0.61 on average) were 25% off, and 100% had the right sign. So rev-vdW-DF2 missed our pass mark (0.2 eV and 25%, with differences under 50% off and 85% right in sign). Trends between faces are barely tested. No measured case had a halogen, a precursor or a large ligand, or was on Mo or a compound. In all 26 whole reactions that were checked against tabulated enthalpies (of metal halides, carbonyls and RuO₄), all four methods put the way from the gaseous precursor to the film too far uphill, by a mean 1.6 to 1.9 eV a molecule (47% to 57% of the mean size). Their spread doesn't show this error, and how it's shared among the steps is unknown."], "members": [{"member": "Ru(0001)", "note": "Ru(EtCp)(dmpd)* is taken as it lands from the gas, with no full bond from its Ru to the slab. A form with one may be much lower, and may be the one in which it lands on another face. ", "rev-vdW-DF2": -2.82, "r²SCAN+rVV10": -3.05, "optB88-vdW": -2.63, "RPBE": -2.04}, {"member": "Ru(10-11)", "note": "Ru(EtCp)(dmpd)* is taken as it lands from the gas, with no full bond from its Ru to the slab. A form with one may be much lower, and may be the one in which it lands on another face.", "rev-vdW-DF2": -3.43, "r²SCAN+rVV10": -3.63, "optB88-vdW": -3.33, "RPBE": -3.06}, {"member": "Ru(10-15)", "note": "Ru(EtCp)* has a ring that lies on the slab, and holds its Ru by only one carbon, so it's well on the way to splitting.", "r²SCAN+rVV10": -2.72, "optB88-vdW": -2.3, "RPBE": -2.02}]}, {"quantity": "the barrier, as the rise from the reactants to the highest of them, the top and the products, in eV", "methods_and_checks": ["Plane-wave PAW DFT. rev-vdW-DF2 made the structures and vibrations, from starts that learned potentials proposed, and r²SCAN+rVV10, optB88-vdW and RPBE are single points on those structures. optB88-vdW is close kin to rev-vdW-DF2, so their agreement shows little, and RPBE has no dispersion, so it binds large fragments too weakly. A star marks what is adsorbed. Each fragment is alone in its cell on a clean face, where a film that grows is crowded and rough. Energies are electronic, with no zero-point energy unless they say so. Against 15 barriers of small molecules on Ru, Rh, Ir and NiAl, derived from measurements (three are those of functionals that match molecular beams, one of them RPBE), the mean absolute error was 0.41 eV (46% of the mean size) in rev-vdW-DF2, 0.50 (55%) in r²SCAN+rVV10, 0.35 (39%) in optB88-vdW and 0.16 (18%) in RPBE. On average rev-vdW-DF2 put the 7 from the gas 0.56 eV (77%) too low, the 5 splittings on the surface 0.29 eV (31%) too low and the 3 recombinations 0.28 eV (22%) too high. In rev-vdW-DF2, 29 differences between them of over 0.2 eV (0.87 on average) were 58% off, and 86% had the right sign. So rev-vdW-DF2 missed our pass mark (0.2 eV and 25%, with differences under 50% off and 85% right in sign). RPBE met it. Trends between faces are barely tested. No measured case had a halogen, a precursor or a large ligand, or was on Mo or a silicide. In all 26 whole reactions that were checked against tabulated enthalpies (of metal halides, carbonyls and RuO₄), all four methods put the way from the gaseous precursor to the film too far uphill, by a mean 1.6 to 1.9 eV a molecule (47% to 57% of the mean size). Their spread doesn't show this error, and how it's shared among the steps is unknown."], "members": [{"member": "Ru(0001)", "note": "On the lowest proposed path DFT couldn't converge this step's saddle, so the barrier is only an estimate, which may be too high or too low. Ru(EtCp)(dmpd)* is taken as it lands from the gas, with no full bond from its Ru to the slab. A form with one may be much lower, and may be the one in which it lands on another face. ", "rev-vdW-DF2": 0.77, "r²SCAN+rVV10": 0.83, "optB88-vdW": 0.8, "RPBE": 0.89}, {"member": "Ru(10-11)", "note": "On the lowest proposed path DFT couldn't converge this step's saddle, so the barrier is only an estimate, which may be too high or too low. Ru(EtCp)(dmpd)* is taken as it lands from the gas, with no full bond from its Ru to the slab. A form with one may be much lower, and may be the one in which it lands on another face. ", "rev-vdW-DF2": 0.49, "r²SCAN+rVV10": 0.44, "optB88-vdW": 0.52, "RPBE": 0.54}, {"member": "Ru(10-15)", "note": "Ru(EtCp)* has a ring that lies on the slab, and holds its Ru by only one carbon, so it's well on the way to splitting.", "r²SCAN+rVV10": 0.23, "optB88-vdW": 0.13, "RPBE": 0.14}]}]}